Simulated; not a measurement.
{"formula": "C11H11BrO2S", "space_group": "P-1", "property": "band gap", "method": {"name": "HSE06, without phonons or spin–orbit coupling, but for the values that name the coupling", "program": "dft", "known_error": "In our tests on crystals of molecules or rare-gas atoms, HSE06's gap was 2 to 4.6 eV narrower than our G₀W₀'s and 3.8 narrower than one measured band gap, though 0.3 above one edge of absorption."}, "notes": ["Coordinates of k are in the reciprocal axes of the conventional cell."], "structure": {"cell": {"a": 4.835, "b": 9.675, "c": 12.587, "alpha": 105.65, "beta": 96.92, "gamma": 101.46}, "sites": [["C", "2i", -0.0021, 0.2062, 0.3047], ["C", "2i", -0.0084, 0.073, 0.2259], ["C", "2i", 0.0549, 0.2542, 0.6408], ["C", "2i", 0.0915, 0.1967, 0.5242], ["C", "2i", 0.0998, 0.7694, 0.2843], ["C", "2i", 0.1568, 0.3401, 0.2992], ["C", "2i", 0.152, 0.0737, 0.1417], ["C", "2i", 0.2814, 0.3416, 0.6038], ["C", "2i", 0.3117, 0.3388, 0.2133], ["C", "2i", 0.3154, 0.2063, 0.1346], ["C", "2i", 0.4952, 0.2085, 0.046], ["H", "2i", 0.1368, 0.0294, 0.7688], ["H", "2i", 0.1595, 0.4425, 0.3619], ["H", "2i", 0.1492, -0.0301, 0.0806], ["H", "2i", 0.1844, 0.1021, 0.4987], ["H", "2i", 0.2507, 0.4437, 0.589], ["H", "2i", 0.2801, 0.8628, 0.2983], ["H", "2i", 0.28, 0.7807, 0.9193], ["H", "2i", 0.435, 0.4419, 0.207], ["H", "2i", 0.4244, 0.1074, 0.9753], ["H", "2i", 0.5022, 0.3392, 0.6296], ["H", "2i", 0.5108, 0.6973, 0.9854], ["O", "2i", 0.2559, 0.6569, 0.5414], ["O", "2i", 0.3961, 0.9332, 0.6107], ["S", "2i", 0.1776, 0.796, 0.5812], ["Br", "2i", 0.0132, 0.639, 0.1347]], "relaxed_in": "r²SCAN+rVV10", "starting_structure": "a measured one from the Crystallography Open Database"}, "values": {"band_gap_eV": 4.75, "gap_type": "direct", "valence_top_at": "zone-boundary point k = (0.5, 0, 0)", "conduction_bottom_at": "zone-boundary point k = (0.5, 0, 0)", "least_direct_gap_eV": 4.75, "band_gap_with_spin_orbit_eV": 4.74}, "ground_state": {"method": "r²SCAN+rVV10", "program": "dft", "energy_above_hull_meV_per_atom": 274, "band_gap_eV": 3.95, "magnetic_order": "none"}, "notes_on_the_results": {"notes": ["The gap with spin–orbit coupling is HSE06's, less the 0.01 eV that the coupling takes from the gap in r²SCAN on this structure.", "The remaining notes are on the crystal's structure and ground state.", "Its volume ends 5% smaller than in the measured structure from which it began. The calculation leaves out thermal and zero-point expansion."]}, "run_times": {"this_property": ["HSE06 single point with band energies (52 atoms, 12 k-points, bands at 4 k-points): 24 s on 16 vCPUs (AMD EPYC).", "r²SCAN single point, 2 runs (52 atoms): 8 s (24 k-points) and 18 s (96 k-points) on 16 vCPUs (AMD EPYC).", "r²SCAN single point with band energies, 3 runs (52 atoms, 24 k-points): from 14 s (bands at 30 k-points) to 35 s (bands at 106 k-points) on 16 vCPUs, summing to 70 s.", "r²SCAN+SOC single point with band energies (52 atoms, 24 k-points, with a search for the band edges over many further k-points): 24 s on 16 vCPUs (AMD EPYC).", "Together these used 38 vCPU-minutes.", "Of these, the runs added for a study of the band edges with spin–orbit coupling (methods run: r²SCAN, r²SCAN+SOC) used 32 vCPU-minutes.", "A calculation may also rest on runs that weren't added for it."]}}